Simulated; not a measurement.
{"formula": "Tl3U3SnS8", "space_group": "R-3m", "property": "band gap", "method": {"name": "HSE06, without phonons or spin–orbit coupling", "program": "dft", "known_error": "We have no test on such magnets, and in our tests on four magnetic dioxides of actinides HSE06 missed the measured gap by 0.3 eV on average."}, "notes": ["The least direct gap is taken within one spin.", "Spin–orbit coupling, which is left out, may narrow or close this gap.", "In our tests on 202 insulators with thallium, it took 0.15 eV off the gap in the median, and up to 1.0.", "HSE06's band edges were sought on its k-mesh, at points where the ground state's bands lie at or near their edges, and where its own levels pointed to a narrower gap. So a place that symmetry doesn't fix is usually taken from those bands, and is only rough.", "HSE06 with spin–orbit coupling isn't set up here for magnets.", "Coordinates of k are in the reciprocal axes of the conventional cell.", "The remaining notes are on the crystal's structure and ground state.", "A partly filled 5f shell has several states in r²SCAN, and a calculation can end in one that is up to 0.1 eV per atom above the lowest, with another gap and another ranking of the magnetic orders.", "The ground state's moments on uranium are the spins alone, without the orbital moments that spin–orbit coupling brings. The real moments on uranium, and their order, may be quite different, or they may vanish.", "r²SCAN puts the filled 5f levels of uranium too high and the empty ones too low, which can close a gap, and then makes its magnetic order unreliable.", "r²SCAN+rVV10 can give a metal moments that are too large, or that the real one lacks, and can choose the wrong order."], "caution": "Some of these results are doubtful; see the notes after them.", "structure": {"cell": {"a": 8.18, "c": 21.78}, "sites": [["Tl", "9d", 0.5, 0, 0.5], ["U", "9e", 0.5, 0, 0], ["Sn", "3a", 0, 0, 0], ["S", "6c", 0, 0, 0.2665], ["S", "18h", 0.159, 0.841, 0.6005]], "relaxed_in": "r²SCAN+rVV10", "starting_structure": "a calculated one from the Alexandria database"}, "values": {"band_gap_eV": 0.7, "gap_type": "indirect", "valence_top_at": "zone-boundary point k = (0, 0, 1.5)", "conduction_bottom_at": "near k = (0.4, 0.2, 0.5)", "least_direct_gap_eV": 0.89, "least_direct_gap_at": "zone-boundary point k = (0.5, 0, 0.5)", "band_gap_with_spin_orbit_eV": null}, "ground_state": {"method": "r²SCAN+rVV10", "program": "dft", "energy_above_hull_meV_per_atom": 54, "band_gap_eV": 0.0, "band_gap_with_spin_orbit_eV": 0.0, "magnetic_order": "ferromagnetic", "kind_of_order_is_decided_in_this_method": false}, "notes_on_the_results": {"notes": ["Both edges belong to the majority spin.", "HSE06's state is the lower of two that were found with the d or f orbitals filled differently, by 16 meV per atom.", "The structure was relaxed as a metal's, since r²SCAN+rVV10 leaves it no gap.", "The remaining notes are on the crystal's structure and ground state.", "The magnetic order is undecided, since the lowest states are too close to rank with confidence."]}, "run_times": {"this_property": ["HSE06 single point with band energies (15 atoms, 50 k-points, bands at 5 k-points, spin-polarised): 17 min on 16 vCPUs (Intel Xeon).", "HSE06 single point with band energies, 2 runs (15 atoms, 50 k-points, spin-polarised): 47 min (bands at 9 k-points) and 60 min (bands at 5 k-points) on 32 vCPUs (Intel Xeon).", "PBEsol+U single point, 2 runs (15 atoms, 9 k-points, spin-polarised): 32 to 46 s each on 4 vCPUs (Intel Xeon).", "PBEsol+U search for the lowest filling of the orbitals (15 atoms, 9 k-points, spin-polarised, light settings): 8.3 min on 4 vCPUs (Intel Xeon).", "Together these used 62 vCPU-hours."]}}